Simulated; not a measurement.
{"fragment": "H2", "formula": "H2", "covered_by": "Si*, 12 in the cell, or 8.9 a nm²", "face": "Mo₃Si(110)", "about": "Part of a network of reactions for the thermal atomic layer deposition of Mo3Si on itself. The slab was cut from the crystal at rev-vdW-DF2's lattice (a = 4.891 Å), and is 6.7 Å thick, with its lowest 44% of atoms held and Si outermost. In rev-vdW-DF2 it had the lowest surface energy of 15 endings of 5 low-index faces that aren't polar, each in its smallest cell, at chemical potentials midway between those of the film's equilibria with its two neighbouring solids. In rev-vdW-DF2's tests of this slab with Cl, CO and an adatom, a finer k-mesh than the energies' moved an energy of adsorption by up to 0.008 eV (0.5%), a wider cell (where the site was the same) by 0.005 eV (0.3%), and more held layers by 0.05 eV (3.1%), where the percentages are of those energies' mean size.", "method": "Plane-wave PAW DFT in our DFT code. rev-vdW-DF2 made the structures and vibrations, from starts that learned potentials proposed, and r²SCAN+rVV10, optB88-vdW and RPBE are single points on those structures. optB88-vdW is close kin to rev-vdW-DF2, so their agreement shows little. RPBE has no dispersion, so it binds large fragments too weakly, to the slab and to each other. A star marks what is adsorbed. Energies are electronic, with no zero-point energy unless they say so. PET-MAD ran with D3 dispersion. The slab is Mo48Si24, with its lowest 32 atoms held, in a cell of 1.35 nm² by 25 Å, with a dipole correction. Its k-mesh is 2×2 shifted for structures and 3×3 shifted for energies, which are extrapolated from a Gaussian smearing of 0.2 eV. Each energy had a search for lower electronic states. rev-vdW-DF2's also tested for a magnet, and the other methods have spin only where it found one. In a bond or a structure the slab's atoms are marked (s) and the layer's (l), and z is from the slab's highest atom under the layer alone. Atoms count as bonded within 1.22 times the sum of their covalent radii plus 0.1 Å, and hollows of different stacking aren't told apart. Wavenumbers are with the slab held still, so by the reduced mass the stretch of a bond to one of its atoms is too low, by up to about half where that atom is much the lighter. The layer is held still too, so the stretch of a heavy atom's bond to one of its light atoms can be several times too low. The layer serves as the surface. Its atoms stay near their places in the lowest arrangement found in which all touch the slab, and none of the slab's moves by over about 1.8 Å. Each energy is taken against that layer alone. Whatever the equation names is added to the whole layer. Whether such a layer would form, or last at a process's temperature, isn't tested here.", "the_layer_alone_in_rev-vdW-DF2": {"copies_by_their_bonds": {"Si to 3 Mo and 2 Si": 6, "Si to 2 Mo and 2 Si": 4, "Si to 3 Mo and 1 Si": 2}, "contacts_of_bonding_length_between_copies": {"Si–Si": 9}}, "known_errors": ["Against 9 binding energies of H, O and small molecules on Ru, Rh and Ir, derived from measurements, the mean absolute error was 0.33 eV (29% of the mean size) in rev-vdW-DF2, 0.49 (43%) in r²SCAN+rVV10, 0.33 (29%) in optB88-vdW and 0.29 (25%) in RPBE. In rev-vdW-DF2, all of them were too strong. RPBE's error is mostly that of NH₃ and two alkanes, which it binds too weakly or not at all. In rev-vdW-DF2, 7 differences between them of over 0.2 eV (0.61 on average) were 25% off, and 100% had the right sign. So rev-vdW-DF2 missed our pass mark (0.2 eV and 25%, with differences under 50% off and 85% right in sign). Trends between faces are barely tested. No measured case had a halogen, a precursor or a large ligand, or was on Mo or a compound.", "That check is of clean faces. Among spectators only two values were checked, water's binding among O on Ru and CO's barrier to burning among O on Rh (with 0.44 of a layer, against the measured 0.5), and the mean absolute error was 0.18 eV (20% of the mean size) in rev-vdW-DF2, 0.33 (37%) in r²SCAN+rVV10, 0.18 (21%) in optB88-vdW and 0.27 (30%) in RPBE. These are too few for a pass.", "A lower arrangement may exist. A fragment that is no step's reactant has seldom had such a start.", "Of 161 random states and tops on covered faces, a search twice as long from another seed found one lower by over 0.1 eV for 29 (18%), by 1.12 eV at most, and only a higher one for 25. It found one for 1 of the 2 that had none.", "In 14 random cases with no spin in the narrower cells, VASP's r²SCAN+rVV10 gave the saddles' heights over their two ends within 0.008 eV of this program's on average (1.0% of their mean size), and 0.04 eV at worst."], "search": "The learned potential PET-MAD relaxed 40 starts, and then 16 changes to the lowest. The starts brought the free molecule down onto the layer, so a lower form may lie behind a barrier. Another learned potential relaxed the lowest again, with more starts. DFT relaxed 5 of the proposed structures.", "reaction": "H2(g) → H2*", "its_energy_eV": {"covered": {"rev-vdW-DF2": -0.07, "r²SCAN+rVV10": -0.06, "optB88-vdW": -0.09, "RPBE": 0.02, "range": "0.11 eV, of values near zero (0.03 eV without RPBE)", "signs": "too near zero to tell"}, "clean": {"rev-vdW-DF2": -0.38, "r²SCAN+rVV10": -0.45, "optB88-vdW": -0.32, "RPBE": -0.16}}, "rise_from_the_clean_face_eV": {"rev-vdW-DF2": 0.3, "r²SCAN+rVV10": 0.38, "optB88-vdW": 0.23, "RPBE": 0.18, "range": "0.20 eV, 73% of their mean size (0.15 eV without RPBE)", "signs": "agree"}, "in_rev-vdW-DF2": {"bonded": "no bond to the slab", "bonded_on_the_clean_face": "H to 1 Mo (×2)", "bonds_to_the_slab_Å": "none, and the nearest contact is 3.31 Å", "own_bonds_Å": {"H1–H2": 0.75}, "bader_charge_e": -0.01, "bader_charges_e": {"H1": -0.0, "H2": -0.01}, "work_function_eV": {"the_layer_alone": 4.97, "with_it": 4.96}, "wavenumbers_cm-1": "65 99 128 146 169 4257", "structure_Å": "H1 0.00 0.00 3.65; H2 0.31 0.06 2.97"}, "notes": ["H2* is bound differently on the clean face (H to 1 Mo (×2)), so the two faces' values are of unlike states."], "run_times": ["a search for a fragment's layers with the learned potential PET-MAD (104 atoms): 2,033 s on 16 vCPUs (AMD EPYC).", "anneals by molecular dynamics, and relaxations with a learned potential, and not DFT (84 atoms): 94 s on one shared H100.", "relaxations with a learned potential, and not DFT, 2 runs (84 to 86 atoms): 1 to 2 s each on one shared H100.", "rev-vdW-DF2 relaxation of a slab in our DFT code, 9 runs (84 to 86 atoms): 54 to 388 s each on 16 vCPUs (AMD EPYC, Intel Xeon).", "rev-vdW-DF2 single point on a slab in our DFT code, with a search for lower electronic states, 4 runs (84 to 86 atoms): 22 to 727 s each on 16 vCPUs (AMD EPYC, Intel Xeon).", "a search for a fragment's poses with the learned potential PET-MAD (86 atoms): 163 s on 16 vCPUs (Intel Xeon).", "r²SCAN+rVV10 single point on a slab in our DFT code, with a search for lower electronic states, 2 runs (84 to 86 atoms): 152 to 233 s each on 16 vCPUs (AMD EPYC, Intel Xeon).", "optB88-vdW single point on a slab in our DFT code, with a search for lower electronic states, 2 runs (84 to 86 atoms): 45 to 70 s each on 16 vCPUs (AMD EPYC, Intel Xeon).", "RPBE single point on a slab in our DFT code, with a search for lower electronic states, 2 runs (84 to 86 atoms): 60 to 61 s each on 16 vCPUs (Intel Xeon).", "rev-vdW-DF2 force constants of an adsorbate by finite differences in our DFT code (86 atoms): 638 s on 16 vCPUs (Intel Xeon)."]}